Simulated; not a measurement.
{"formula": "La3MgTi4O12", "space_group": "P1", "property": "band gap", "method": {"name": "HSE06, without phonons or spin–orbit coupling", "program": "dft", "known_error": "In our tests on seven magnetic oxides of Ti or V, HSE06's gap was 0.9 to 2.2 eV wider than the measured one."}, "notes": ["The least direct gap is taken within one spin.", "HSE06 can hold up moments and open a false gap in a compound that is really a metal, as many with one d electron or a mixed valence are.", "Coordinates of k are in the reciprocal axes of the conventional cell.", "The remaining notes are on the crystal's structure and ground state.", "r²SCAN+U can choose the wrong magnetic order, or give one to a crystal that really has none.", "A U can give moments to a compound with one d electron that really has none, as it does the metal SrVO₃, and VO₂, whose ions really pair.", "With a U, an order of the d orbitals can distort a crystal far more than it really does."], "caution": "The crystal's structure or ground state is in some doubt; see the notes after the results.", "structure": {"cell": {"a": 5.522, "b": 5.523, "c": 7.906, "alpha": 90.48, "beta": 90.67, "gamma": 90.25}, "sites": [["La", "1a", 0, 0, 0], ["La", "1a", 0.0811, 0.0118, 0.4993], ["La", "1a", 0.5772, 0.4948, 0.498], ["Mg", "1a", 0.5195, 0.4911, 0.9955], ["Ti", "1a", 0.0416, 0.501, 0.2408], ["Ti", "1a", 0.0491, 0.5025, 0.7577], ["Ti", "1a", 0.5384, 0.9972, 0.2415], ["Ti", "1a", 0.5414, 0.0028, 0.7562], ["O", "1a", 0.0116, 0.5752, 0.5047], ["O", "1a", 0.1224, 0.4391, 0.9902], ["O", "1a", 0.2288, 0.806, 0.7755], ["O", "1a", 0.2386, 0.8096, 0.2209], ["O", "1a", 0.3202, 0.2934, 0.2998], ["O", "1a", 0.3248, 0.3004, 0.6974], ["O", "1a", 0.55, 0.1186, 0.993], ["O", "1a", 0.5498, 0.928, 0.5071], ["O", "1a", 0.7334, 0.6752, 0.1836], ["O", "1a", 0.7367, 0.6827, 0.8135], ["O", "1a", 0.8311, 0.193, 0.2817], ["O", "1a", 0.8453, 0.2143, 0.7189]], "relaxed_in": "r²SCAN+U (U = 1.4 eV on Ti)", "starting_structure": "a calculated one from the Materials Project"}, "values": {"band_gap_eV": 1.52, "gap_type": "between opposite spins", "valence_top_at": "zone-boundary point k = (0.5, −0.5, 0)", "conduction_bottom_at": "Γ", "least_direct_gap_eV": 1.63, "least_direct_gap_at": "zone-boundary point k = (0.5, −0.5, 0)", "sizes_of_the_largest_moments_within_atomic_spheres_μB": {"Ti": 0.63}}, "ground_state": {"method": "r²SCAN+U", "program": "dft", "energy_above_hull_meV_per_atom": 47, "band_gap_eV": 0.77, "magnetic_order": "ferrimagnetic", "kind_of_order_is_decided_in_this_method": false}, "notes_on_the_results": {"notes": ["The valence top is in the majority spin, and the conduction bottom in the other.", "The remaining notes are on the crystal's structure and ground state.", "The crystal's relaxation began in space group Amm2 with 20 atoms in the primitive cell, and didn't keep that symmetry.", "The magnetic order is undecided, since the runs disagree on how the lowest states rank.", "Against the structure on which the magnetic orders were first compared, the lowest one's relaxation strains the crystal by up to 1.2% and shifts atoms by up to 0.28 Å."]}, "run_times": {"this_property": ["HSE06 single point with band energies (20 atoms, 32 k-points, bands at 1 k-point, spin-polarised): 90 s on 16 vCPUs (Intel Xeon)."]}}